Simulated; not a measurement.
{"formula": "Lu4Zr3O12", "space_group": "P1", "property": "surface energy and band edges", "of": {"face": "(1 -3 2)", "terminations": ["O, with Lu4Zr3O11 at 0.34 Å beneath it as cut", "Lu4Zr3O11, with O at 0.34 Å beneath it as cut"]}, "method": {"name": "r²SCAN on a slab, with HSE06 for the band edges that are marked so", "program": "dft", "known_error": "In our tests on ten faces, ionisation energies were on average 0.4 eV off in HSE06 and 0.8 in r²SCAN, and up to 1.1 and 1.7 too low (MgO), and seven faces' affinities 0.3 and 0.4 eV off on average, and up to 0.9 and 1.2; the surface energy is untested."}, "notes": ["The band edges are the crystal's own, and leave out the face's states in the gap, which either side may hold.", "The cut breaks 9.8 Lu–O (2.16 to 2.69 Å) and 8.3 Zr–O (2.06 to 2.55 Å) bonds per nm², for the two new faces together.", "The slab's two sides differ, so its energy and stress are their means, and any pair of numbers is in the order of the terminations.", "The slab is bare and stoichiometric. A learned potential (PET-OMat) chose its cut and starting positions, from which r²SCAN relaxed it, with its middle held. A reconstruction may have been missed.", "The remaining notes are on the crystal's structure and ground state.", "The gap in r²SCAN is typically 20 to 30% too narrow, by our tests."], "caution": "Some of these results are doubtful; see the notes after them.", "structure": {"cell": {"a": 6.299, "b": 6.316, "c": 6.323, "alpha": 99.11, "beta": 99.59, "gamma": 99.35}, "sites": [["Lu", "1a", 0, 0, 0], ["Lu", "1a", 0.0888, 0.5499, 0.2497], ["Lu", "1a", 0.5334, 0.2961, 0.1751], ["Lu", "1a", 0.7014, 0.8251, 0.469], ["Zr", "1a", 0.2505, 0.0791, 0.5487], ["Zr", "1a", 0.3924, 0.6916, 0.8607], ["Zr", "1a", 0.7807, 0.3843, 0.7216], ["O", "1a", 0.0733, 0.5954, 0.9026], ["O", "1a", 0.2138, 0.256, 0.2942], ["O", "1a", 0.3155, 0.7618, 0.544], ["O", "1a", 0.3358, 0.0069, 0.9359], ["O", "1a", 0.4482, 0.3698, 0.7642], ["O", "1a", 0.4697, 0.6304, 0.1752], ["O", "1a", 0.5707, 0.1211, 0.4586], ["O", "1a", 0.7136, 0.7542, 0.8036], ["O", "1a", 0.817, 0.5025, 0.442], ["O", "1a", 0.8163, 0.2733, 0.0268], ["O", "1a", 0.9744, 0.125, 0.6782], ["O", "1a", 0.9806, 0.8699, 0.2945]], "relaxed_in": "r²SCAN", "starting_structure": "a guess, made by putting other elements into another crystal's structure, and relaxing or resizing it with learned potentials", "slab": {"atoms": 171, "thickness_A": 16.3, "surface_cell": {"a": 8.98, "b": 15.01, "gamma": 101.2}}}, "values": {"mean_surface_energy_J_per_m2": 1.46, "ionisation_energy_eV": [5.85, 5.79], "electron_affinity_eV": [1.17, 1.11], "ionisation_energy_hse06_eV": [6.7, 6.61], "electron_affinity_hse06_eV": [0.74, 0.66], "filled_surface_states_above_valence_top_eV": 0.61, "empty_surface_states_below_conduction_bottom_eV": 0.34, "mean_tensile_surface_stress_averaged_over_directions_N_per_m": 1.3, "outer_atoms_move_out_from_slab_middle_A": [{"O": -0.15}, {"O": {"least": -1.17, "greatest": 0.58}, "Lu": {"least": -0.25, "greatest": 0.06}, "Zr": {"least": -0.23, "greatest": -0.08}}]}, "ground_state": {"method": "r²SCAN", "program": "dft", "energy_above_hull_meV_per_atom": 0, "magnetic_order": "none"}, "notes_on_the_results": {"notes": ["Relaxing forms new Lu–O bonds of 2.25 Å in place of severed ones.", "It moves O atoms by up to 1.8 Å, so the values are of a face that has rearranged, and may no longer end as it was cut.", "The lowest of the face's empty states lies only 1.45 eV under the lower of the two vacuum levels. If it's on that side, it may reach well outside the face."]}, "run_times": {"this_property": ["The learned potential PET-OMat, first guess at the structure, which DFT may not use (19 atoms): 8 s on 4 vCPUs (Intel Xeon).", "The learned potential PET-OMat, screening and relaxations of candidate slabs, 6 runs (at most 128 atoms): from 67 s (1 face) to 10 min (22 faces) on 16 vCPUs, summing to 18 min.", "r²SCAN single point, 14 runs: from 8 s (19 atoms, 84 k-points) to 7.1 min (171 atoms, 6 k-points, cell with vacuum) on 16 vCPUs, summing to 31 min.", "r²SCAN single point (19 atoms, 56 k-points): 26 s on 4 vCPUs (Intel Xeon).", "r²SCAN relaxation in a fixed cell, 2 runs (4 k-points, cell with vacuum): 3.6 min (171 atoms, 7 steps) and 4.4 min (114 atoms, 6 steps) on 16 vCPUs.", "r²SCAN single point with band energies (171 atoms, 6 k-points, bands at 17 k-points, cell with vacuum): 9.4 min on 16 vCPUs (Intel Xeon).", "r²SCAN single point with band energies, 2 runs (19 atoms, bands at 1 k-point): 11 s (3×3×3 k-mesh) and 14 s (36 k-points) on 4 vCPUs (AMD EPYC).", "HSE06 single point with band energies (19 atoms, 3×3×3 k-mesh, bands at 9 k-points): 55 s on 16 vCPUs (Intel Xeon).", "HSE06 single point (114 atoms, 2 k-points, cell with vacuum): 2.2 min on 16 vCPUs (AMD EPYC).", "Together these used 19 vCPU-hours.", "These runs were for 6 cuts of its faces together."]}}